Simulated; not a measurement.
{"formula": "TmAgTe2", "space_group": "P-3m1", "property": "effective masses", "method": {"name": "r²SCAN+rVV10 without spin–orbit coupling or phonons, as the bare bands' conductivity masses, averaged over each edge's carriers at 300 K", "program": "Our DFT code and BoltzTraP2 26.3.1", "known_error": "We have no test with 4f electrons in the core, and in our tests against HSE06 with spin–orbit coupling, r²SCAN's mean masses were 8% off for the electrons of 12 semiconductors and 13% off for the holes of nine, which were mostly too light."}, "notes": ["A carrier's mass is the harmonic mean over directions.", "The distance to the next band is the least at one k-point, among the states within 0.1 eV of the edge.", "Spin–orbit coupling on its heavy atoms can change the masses markedly.", "Real 4f levels, which are left out, can lie within the gap, and then take the place of a band edge.", "Spin–orbit coupling splits a degenerate valence top, and can make the holes' density-of-states mass lighter.", "The remaining notes are on the crystal's structure and ground state.", "Tm is calculated as trivalent, with its 4f electrons held in the core, so their moment and levels are left out. Its PAW file is pslibrary's, regenerated with an added f projector that was set by agreement with VASP.", "Tm's empty 4f level may really lie below the conduction band, and narrow the gap.", "r²SCAN+rVV10 puts Cu's and Ag's filled d levels too high, so such a compound's gap is typically 0.6 to 1.1 eV too narrow, and can close.", "With spin–orbit coupling a gap in r²SCAN+rVV10 is usually too narrow, so it needn't be nearer the real one than the gap without.", "The ground state's values with spin–orbit coupling are our DFT code's without it, plus the changes that VASP finds in r²SCAN, since our DFT code can't add it with our PAW files that hold 4f electrons in the core."], "caution": "The crystal's structure or ground state is in some doubt; see the notes after the results.", "values": {"electron_mass_mₑ": 0.52, "electron_masses_by_direction_mₑ": {"in the ab plane": 0.38, "along c": 1.9}, "electron_density_of_states_mass_mₑ": 1.9, "effective_density_of_conduction_states_at_300_K_per_cm3": 6.5e+19, "conduction_bottom_at": "L", "distance_to_the_next_conduction_band_eV": 1.23, "hole_mass_mₑ": 0.29, "hole_masses_by_direction_mₑ": {"in the ab plane": 0.23, "along c": 0.63}, "hole_density_of_states_mass_mₑ": 0.64, "effective_density_of_valence_states_at_300_K_per_cm3": 1.3e+19, "valence_top_at": "A", "distance_to_the_next_valence_band_eV": 0.0}, "structure": {"cell": {"a": 4.289, "c": 6.942}, "sites": [["Ag", "1a", 0, 0, 0], ["Tm", "1b", 0, 0, 0.5], ["Te", "2d", "1/3", "2/3", 0.2472]], "relaxed_in": "r²SCAN+rVV10", "starting_structure": "a calculated one from the Materials Project"}, "ground_state": {"method": "r²SCAN+rVV10", "program": "our DFT code", "energy_above_hull_meV_per_atom": 5, "magnetic_order_without_4f_moments": "none"}, "notes_on_the_results": {"notes": ["Two bands meet at the valence top.", "The remaining notes are on the crystal's structure and ground state.", "The ground state's band edges weren't searched for again with spin–orbit coupling, so its gap with that may be too wide."]}, "run_times": {"this_property": ["Our DFT code, r²SCAN+rVV10 single point with band energies, 6 runs (4 atoms, 243 k-points): from 11 s (bands at 49 k-points) to 20 s (bands at 320 k-points) on 4 vCPUs (AMD EPYC), summing to 85 s.", "BoltzTraP2, band interpolation and Boltzmann transport (4 atoms, 3 bands, 626 irreducible k-points): 46 s on 4 vCPUs (AMD EPYC).", "Together these used 8.7 vCPU-minutes."]}}